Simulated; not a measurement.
{"formula": "Sr2SeS", "space_group": "R-3m", "property": "Bader charges", "method": {"name": "r²SCAN+rVV10, with Bader's analysis of the density", "program": "our DFT code", "known_error": "In our tests on over 100 crystals, our DFT code's and VASP's mean charges of an element differed by 0.01 e in the median, and by about 0.3 e at most, in perchlorates, where our DFT code's match a calculation with all the electrons."}, "notes": ["A Bader charge is not an oxidation state: in a salt it's usually smaller, and in an alloy it also counts how the atoms share the space.", "Our own script averages the atoms' charges, and gives any maximum of the density on a bond between two like atoms of a non-metal or metalloid to those atoms.", "The remaining notes are on the crystal's structure and ground state.", "The gap in r²SCAN+rVV10 is typically 20 to 30% too narrow, by our tests."], "structure": {"cell": {"a": 4.332, "c": 21.243}, "sites": [["Sr", "6c", 0, 0, 0.2473], ["Se", "3a", 0, 0, 0], ["S", "3b", 0, 0, 0.5]], "relaxed_in": "r²SCAN+rVV10", "starting_structure": "a calculated one from the Materials Project"}, "values": {"mean_charges_e": {"Sr": 1.51, "Se": -1.5, "S": -1.53}, "mean_basin_volumes_Å3": {"Sr": 19.2, "Se": 40.2, "S": 36.5}}, "ground_state": {"method": "r²SCAN+rVV10", "program": "our DFT code", "energy_above_hull_meV_per_atom": 6, "magnetic_order": "none"}, "run_times": {"this_property": ["Our DFT code, r²SCAN+rVV10 single point with Bader charges (4 atoms, 392 k-points): 8 s on 4 vCPUs (AMD EPYC)."]}}